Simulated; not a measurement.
{"formula": "NiTa2Te2O10", "space_group": "P-1", "property": "lattice thermal conductivity", "of": {"temperature_K": 300}, "method": {"name": "the phonons' Boltzmann equation with three-phonon, four-phonon and isotope scattering but none by spins, and wave-like tunnelling between branches, on forces from r²SCAN+U", "program": "The DFT code, phono3py 4.13 and FourPhonon 1.3, with our own scripts for the force constants", "known_error": "In our test of r²SCAN near 300 K on 44 crystals that are bonded in three dimensions, it lay typically 13% above single crystals' measured values and 50% above polycrystals', and one in ten was off by a factor of 2. None of those was a metal or a magnet, or held hydrogen."}, "notes": ["The crystal is taken as perfectly ordered, and any mixing of its elements on one kind of site, as in a solid solution, would usually lower the conductivity, and greatly if their masses differ widely.", "The conductivity is a mean over directions, for the perfect lattice as it is at 0 K, whether or not that survives to this temperature.", "The force constants were fitted to the forces in 70 randomly displaced supercells, with Born charges found by perturbation theory with PBEsol+U, on the crystal as relaxed in that, with a U of 6.2 eV on Ni.", "The forces are those of the antiferromagnetic state that was calculated, at 0 K. Heat that the spins carry is left out, and so is their scattering of phonons. That scattering would lower the lattice's part, above all where the spins are disordered. In our test at 300 K, MnF₂, MnO and MnTe, and NiO and Fe₂O₃ with a U, came out at 0.7 to 1.4 times their measured conductivities, but Cr₂O₃ at 3.4 times.", "The strongest bonds set the cubic forces' share, which says little of a loosely held atom.", "The carriers' medians are weighted by the heat that each mode carries, and that of the free path needn't be the product of the other two. These medians follow whichever modes still carry the heat, so more scattering can raise them.", "Branches are counted from the lowest at each wavevector.", "The phonons' mesh has 539 wavevectors, and a listed mode's share of the heat is that of all its equivalent wavevectors together. The modes nearest Γ also stand for the longer waves that the mesh misses, so their shares, and those of the lowest frequencies, depend on the mesh.", "Tunnelling between branches is in the conductivity, and is left out of the shares of the heat and of the medians.", "The heat capacity and the diffusivity too are the vibrations' alone.", "Wavevectors q are in the reciprocal axes of the conventional cell.", "The values leave out spin–orbit coupling.", "The remaining notes are on the crystal's structure and ground state.", "In our tests on oxides of divalent Mn or Ni, the gap in r²SCAN with a U was mostly too narrow, by up to 1.8 eV.", "r²SCAN+U can choose the wrong magnetic order, or give one to a crystal that really has none."], "values": {"conductivity_W_per_m_K": 4.5, "conductivity_by_axis_W_per_m_K": {"a": 4.5, "b": 4.2, "c": 5.0}, "principal_conductivities_W_per_m_K": [4.0, 4.2, 5.2], "isotopically_pure_conductivity_W_per_m_K": 4.5, "conductivity_in_100_nm_grains_W_per_m_K": 3.2, "conductivity_by_axis_within_one_100_nm_grain_W_per_m_K": {"a": 3.1, "b": 3.1, "c": 3.8}, "frequency_below_which_heat_is_carried_in_100_nm_grains_cm-1": {"50%": 66, "90%": 320}, "percent_of_heat_by_the_lowest_three_branches_in_100_nm_grains": 65, "lattice_thermal_diffusivity_mm2_per_s": 1.8, "isochoric_heat_capacity_MJ_per_m3_K": 2.51, "heat_carriers": {"median_free_path_nm": 29, "median_speed_km_per_s": 2.6, "median_lifetime_ps": 11, "percent_of_heat_capacity_that_carries_half_the_heat": 0.94}, "frequency_below_which_heat_is_carried_cm-1": {"50%": 54, "90%": 254}, "percent_of_heat_by_frequency_cm-1": {"0 to 50": 47, "50 to 100": 31, "100 to 150": 5, "150 to 200": 4, "200 to 250": 3, "250 to 300": 2, "300 to 350": 2, "350 to 400": 2, "over 400": 4}, "percent_of_heat_by_branch": {"1": 20, "2": 31, "3": 24, "4": 2, "5": 2, "6": 1, "7 to 45": 19}, "modes_that_carry_the_most_heat": [{"branch": 2, "at": "q = (1/11, 0, 0)", "equivalent_wavevectors": 2, "frequency_cm-1": 20, "speed_km_per_s": 3.0, "lifetime_ps": 110, "percent_of_heat": 3.0}, {"branch": 3, "at": "q = (1/11, 0, 0)", "equivalent_wavevectors": 2, "frequency_cm-1": 33, "speed_km_per_s": 4.7, "lifetime_ps": 37, "percent_of_heat": 2.6}, {"branch": 2, "at": "q = (1/11, 1/7, 0)", "equivalent_wavevectors": 2, "frequency_cm-1": 25, "speed_km_per_s": 2.9, "lifetime_ps": 76, "percent_of_heat": 2.2}, {"branch": 3, "at": "q = (0, 0, 1/7)", "equivalent_wavevectors": 2, "frequency_cm-1": 39, "speed_km_per_s": 4.9, "lifetime_ps": 24, "percent_of_heat": 2.2}, {"branch": 3, "at": "q = (1/11, 0, 1/7)", "equivalent_wavevectors": 2, "frequency_cm-1": 43, "speed_km_per_s": 4.7, "lifetime_ps": 24, "percent_of_heat": 1.9}, {"branch": 3, "at": "q = (0, 1/7, 0)", "equivalent_wavevectors": 2, "frequency_cm-1": 36, "speed_km_per_s": 4.4, "lifetime_ps": 25, "percent_of_heat": 1.8}, {"branch": 1, "at": "q = (1/11, 0, 1/7)", "equivalent_wavevectors": 2, "frequency_cm-1": 24, "speed_km_per_s": 2.8, "lifetime_ps": 53, "percent_of_heat": 1.4}, {"branch": 2, "at": "q = (0, 1/7, 0)", "equivalent_wavevectors": 2, "frequency_cm-1": 24, "speed_km_per_s": 3.0, "lifetime_ps": 43, "percent_of_heat": 1.4}], "heat_capacity_weighted_anharmonic_linewidth_percent_of_frequency": 2.0, "cubic_forces_at_classical_thermal_displacements_percent_of_harmonic": 14, "four_phonon_percent_of_heat_carrying_phonons_scattering": 6, "tunnelling_percent_of_conductivity": 8}, "structure": {"cell": {"a": 4.971, "b": 6.533, "c": 6.574, "alpha": 83.94, "beta": 71.57, "gamma": 68.77}, "sites": [["Ni", "1a", 0, 0, 0], ["Ta", "2i", 0.3518, 0.3853, 0.871], ["Te", "2i", 0.2727, 0.2024, 0.4042], ["O", "2i", 0.0161, 0.3009, 0.0343], ["O", "2i", 0.2766, 0.4017, 0.5978], ["O", "2i", 0.3068, 0.9679, 0.6686], ["O", "2i", 0.3261, 0.8723, 0.1617], ["O", "2i", 0.3993, 0.4135, 0.1776]], "relaxed_in": "r²SCAN+U (U = 2.4 eV on Ni)", "starting_structure": "a calculated one from the Open Quantum Materials Database"}, "ground_state": {"method": "r²SCAN+U", "program": "dft", "energy_above_hull_meV_per_atom": 24, "magnetic_order": "antiferromagnetic"}, "notes_on_the_results": {"notes": ["The direction of the lowest principal value lies 43° from a.", "The conductivity would be 6% higher without four-phonon scattering, and unchanged in the relaxation-time approximation.", "Our own correction for the longest sound waves, which phono3py's mesh samples poorly, gives 13% of the conductivity.", "The grains' walls are taken to scatter every phonon. The conductivity in grains includes 0.35 W/(m K) of tunnelling, which was calculated again with the walls' scattering added to the modes' widths. The values by axis within one grain include tunnelling.", "Tunnelling isn't calculated again for the mean values without four-phonon scattering and with one isotope of each element, but is held at 0.35 W/(m K).", "By the fitted force constants, the lowest optical mode at Γ is 88 cm⁻¹, moving the atoms mostly along c, with 54% of its kinetic energy on Ta and 42% on Te; and the lowest mode of the waves that double the cell, at q = (0, 0, 1/2), is 44 cm⁻¹, moving the atoms mostly along a, with 56% of its kinetic energy on Ta, 19% on O and 17% on Te. A mode can be low because its atoms are heavy, so these shares needn't show which atom is held most loosely.", "A separate calculation of its harmonic spectrum, by frozen waves, found no imaginary mode at its own wavevectors."]}, "run_times": {"this_property": ["Drawing of randomly displaced supercells: 5 s on 4 vCPUs (Intel Xeon).", "r²SCAN+U single point, 74 runs (spin-polarised): from 32 s (90 atoms, 4 k-points) to 7.6 min (150 atoms, 6 k-points) on 16 vCPUs, summing to 1.9 h.", "PBEsol+U single point, 2 runs (30 atoms, spin-polarised): 12 s (24 k-points) and 42 s (108 k-points) on 16 vCPUs (Intel Xeon).", "PBEsol+U relaxation (30 atoms, 24 k-points, spin-polarised, 9 steps): 23 s on 16 vCPUs (Intel Xeon).", "PBEsol+U single point with band energies, 2 runs (30 atoms, 108 k-points, spin-polarised): 44 s (bands at 52 k-points) and 75 s (bands at 102 k-points) on 16 vCPUs (Intel Xeon).", "PBEsol+U DFPT permittivity and Born charges with their ground state (30 atoms, 36 k-points, further k-points of its own for the field's response, spin-polarised): 4.2 min on 16 vCPUs (Intel Xeon).", "phono3py and FourPhonon, phonon Boltzmann transport with three-phonon scattering and randomly sampled four-phonon processes, after a fit of force constants to given forces (15 atoms, 539 three-phonon q-points): 10 min on 16 vCPUs (AMD EPYC).", "Together these used 36 vCPU-hours."]}}